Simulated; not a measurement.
{"formula": "BaI2·2H2O", "space_group": "C2/c", "property": "lattice thermal conductivity", "of": {"temperature_K": 600}, "method": {"name": "the phonons' Boltzmann equation with three-phonon, four-phonon and isotope scattering, and wave-like tunnelling between branches, on forces from r²SCAN", "program": "The DFT code, phono3py 4.13 and FourPhonon 1.3, with our own scripts for the force constants", "known_error": "In our tests near 300 K, some in PBEsol, crystals that were too anharmonic for this method or had imaginary modes came out at 0.3 to 4 times the measured value."}, "notes": ["The crystal is taken as perfectly ordered, and any mixing of its elements on one kind of site, as in a solid solution, would usually lower the conductivity, and greatly if their masses differ widely.", "Wavevectors q are in the reciprocal axes of the conventional cell.", "The values leave out spin–orbit coupling.", "The remaining notes are on the crystal's structure and ground state.", "The gap in r²SCAN is typically 20 to 30% too narrow, by our tests.", "With spin–orbit coupling a gap in r²SCAN is usually too narrow, so it needn't be nearer the real one than the gap without."], "caution": "Some of these results are doubtful; see the notes after them.", "structure": {"cell": {"a": 11.163, "b": 7.622, "c": 8.667, "beta": 112.94}, "sites": [["Ba", "4e", 0, 0.0969, 0.25], ["O", "8f", 0.0061, 0.2178, 0.9424], ["H", "8f", 0.0684, 0.2913, 0.6219], ["H", "8f", 0.0811, 0.2908, 0.9543], ["I", "8f", 0.2107, 0.4804, 0.3494]], "relaxed_in": "r²SCAN", "starting_structure": "a calculated one from the Materials Project"}, "values": {"conductivity_W_per_m_K": null}, "ground_state": {"method": "r²SCAN", "program": "dft", "energy_above_hull_meV_per_atom": 0, "magnetic_order": "none"}, "notes_on_the_results": {"notes": ["The conductivity isn't settled, since the calculation gives its phonons a mean width of 47.1% of their frequencies, counting none as over 100%, which is too wide for the method, whose limit is 8%. That width may be the method's error, since the crystal has stiff bonds, with phonons up to 3581 cm⁻¹, and where such bonds swing, as in a molecular ion, this method can overstate four-phonon scattering. Without four-phonon scattering, whose calculated rates are unsure once they are so high, the mean width would be 6.6%. The fitted force constants give no imaginary phonon.", "The solution itself came to 1.46 W/(m K), as a mean over directions. That and the figures below may be far off, and count as no values. In our tests, crystals that were too anharmonic mostly came out at 0.4 to 0.9 times their measured conductivities, but CuI at 4 times. The force constants were fitted to the forces in 78 randomly displaced supercells, with Born charges found by perturbation theory with r²SCAN.", "By direction, the solution came to 2.23 W/(m K) along a, 1.28 along b and 0.57 along c, and its principal values are 0.57, 1.28 and 2.54. The lowest lies along c.", "The heat capacity is 1.69 MJ/(m³ K). In displacements as large as classical thermal motion's, the cubic forces are 29% of the harmonic ones. The strongest bonds set that figure, which says little of a loosely held atom. Over all the modes, most of which carry little heat, the phonons' widths are on average 47.1% of their frequencies, and would be 6.6% without four-phonon scattering. Four-phonon collisions make 39% of the scattering of those that carry the heat.", "Half of the heat is carried by phonons below 27 cm⁻¹, and nine tenths below 58, in a spectrum that reaches 3581 and whose widest gap runs from 1617 to 3503. Half is carried by free paths of over 5.1 nm, in modes that hold 0.52% of the heat capacity. Half is carried by phonons that are faster than 1.7 km/s, and half by those that live longer than 3.0 ps. These medians follow whichever modes still carry the heat, so more scattering can raise them. Those figures are of the mean over directions. In the worst one, half of the heat is carried by modes that hold 0.40% of the heat capacity, and the carriers' velocities have a median component that way of 1.4 km/s, and their lifetimes a median of 2.9 ps. In the best, those are 0.25%, 1.2 km/s and 2.7 ps.", "By frequency, 28% of the heat is carried below 20 cm⁻¹, and from there, in steps of 10 cm⁻¹, the shares are 31, 17, 10, 5, 4 and 2%, with 3% above 80. By branch, counted from the lowest at each wavevector, the first 6 carry 23, 30, 25, 5, 3 and 2%, and the other 48 together 12%.", "These are the 8 modes with the largest shares of the heat on this mesh of 350 wavevectors, each with its number of equivalent wavevectors, its frequency, speed and lifetime, and their joint share: branch 3 at q = (0, 1/7, 0), ×2, 18 cm⁻¹, 2.8 km/s, 9.7 ps, 4.5%; branch 3 at q = (1/5, 0, 0), ×2, 22 cm⁻¹, 3.2 km/s, 5.9 ps, 3.6%; branch 3 at q = (0, 0, 1/5), ×2, 25 cm⁻¹, 2.9 km/s, 5.7 ps, 3.5%; branch 1 at q = (1/5, 0, −1/5), ×2, 12 cm⁻¹, 2.6 km/s, 5.8 ps, 2.8%; branch 3 at q = (1/5, 0, −1/5), ×2, 25 cm⁻¹, 3.0 km/s, 4.1 ps, 2.6%; branch 3 at q = (1/5, 1/7, −1/5), ×4, 31 cm⁻¹, 2.7 km/s, 3.0 ps, 2.5%; branch 3 at q = (0, 1/7, 1/5), ×4, 31 cm⁻¹, 2.7 km/s, 3.1 ps, 2.5%; branch 1 at q = (0, 0, 1/5), ×2, 13 cm⁻¹, 2.6 km/s, 4.7 ps, 2.4%. The modes nearest Γ also stand for the longer waves that the mesh misses, so their shares, and those of the lowest frequencies, depend on the mesh. The four-phonon rates are sampled at random, so the lifetime and share of a mode that is scattered mostly that way can be far off.", "It would be 16% higher without four-phonon scattering, the same with one isotope of each element, and the same by relaxation times, which treat every collision as resisting the flow. Tunnelling between modes gives 86% of it, or 1.3 W/(m K), which is left out of the shares of the heat above. Our own correction for the longest sound waves, which phono3py's mesh samples poorly, gives 2% of the conductivity. In grains of 100 nm, whose walls scatter every phonon, it is 1.45 W/(m K), or 99% as much. That includes 1.3 W/(m K) of tunnelling, which was calculated again with the walls' scattering added to the modes' widths. Of the heat in those grains, tunnelling aside, half is carried below 27 cm⁻¹ and nine tenths below 60, and the lowest three branches carry 77%. With tunnelling, the conductivity within such a grain is 2.21 W/(m K) along a, 1.27 along b and 0.55 along c. Tunnelling isn't calculated again for the mean values without four-phonon scattering and with one isotope of each element, but is held at 1.3 W/(m K).", "By the fitted force constants, the lowest optical mode at Γ is 37 cm⁻¹, moving the atoms mostly along c, with 97% of its kinetic energy on I; and the lowest mode of the waves that double the cell, at q = (0, 0, 1/2), is 30 cm⁻¹, with 53% of its kinetic energy on I and 41% on Ba. Under 40 cm⁻¹ the fit can be off by tens of cm⁻¹, and can hide a weak instability. A mode can be low because its atoms are heavy, so these shares needn't show which atom is held most loosely.", "At 600 K its phonons are strongly damped. Heat then also shifts their frequencies, which is left out, and can change the value by a third or more. The widths and the four-phonon share may be too high, and the conductivity too low, since the crystal has stiff bonds, with phonons up to 3581 cm⁻¹, and where such bonds swing, as in a molecular ion, this method can overstate four-phonon scattering. Hydrogen's zero-point motion is large, and its effect on the force constants is left out. In our test, r²SCAN gave LiH 1.5 times its measured conductivity, and NaH 3 times a pressed pellet's.", "A separate calculation of its harmonic spectrum, by frozen waves, found no imaginary mode at its own wavevectors."]}, "run_times": {"this_property": ["Drawing of randomly displaced supercells: 2 s on 4 vCPUs (AMD EPYC).", "r²SCAN single point, 66 runs: from 7 s (90 atoms, 2 k-points) to 16 s (72 atoms, 2×2×2 k-mesh) on 16 vCPUs (AMD EPYC), summing to 12 min.", "r²SCAN single point, 16 runs: from 15 s (54 atoms, 4 k-points) to 20 s (72 atoms, 2 k-points) on 4 vCPUs (AMD EPYC), summing to 4.4 min.", "r²SCAN DFPT permittivity and Born charges with their ground state (18 atoms, 30 k-points, further k-points of its own for the field's response): 17 s on 16 vCPUs (AMD EPYC).", "phono3py and FourPhonon, phonon Boltzmann transport with three-phonon scattering and randomly sampled four-phonon processes, after a fit of force constants to given forces (18 atoms, 350 three-phonon q-points): 6.9 min on 16 vCPUs (AMD EPYC).", "Together these used 5.4 vCPU-hours."]}}